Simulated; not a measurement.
{"formula": "TlAg2ICl2", "space_group": "P2_1/m", "property": "orbital make-up of the electronic states", "method": {"name": "r²SCAN+rVV10, with Löwdin's projections of the states", "program": "our DFT code", "known_error": "In our tests on 61 crystals, our DFT code and VASP agreed within 0.05 eV on a centre and 1 point on a share nine times in ten, but another choice of orbitals often changes a share by 10 to 60% of itself, and typically moves a centre by 0.1 eV, or by 0.3 for an early metal's d and 0.7 for a metal's p."}, "notes": ["Our DFT code projects the states on free atoms' orbitals, made orthogonal by Löwdin's method, and our own script averages over energy, so counts and shares are approximate.", "A shell's centre is the mean energy of the middle 80% of its filled states, over all its element's atoms, and its marks are the means around their 10% and 90% points. Its count includes its share of the bonds, so a formally empty shell has one too.", "The shares of the highest filled and the lowest empty state are means over any states that are degenerate with them. Those within 0.3 eV can differ, since a flatter band nearby can outweigh that state.", "These states are calculated without spin–orbit coupling, which would split I 5p and Tl 6p.", "The remaining notes are on the crystal's structure and ground state.", "r²SCAN+rVV10 puts Cu's and Ag's filled d levels too high, so such a compound's gap is typically 1 to 2 eV too narrow, and can close.", "With spin–orbit coupling a gap in r²SCAN+rVV10 is usually too narrow, so it needn't be nearer the real one than the gap without."], "caution": "Some of these results are doubtful; see the notes after them.", "values": {"filled_shells": {"Tl 6s": {"electrons_per_atom": 2.0, "centre_eV": -3.45, "lower_mark_eV": -4.9, "upper_mark_eV": -0.6}, "Tl 6p": {"electrons_per_atom": 0.8, "centre_eV": null, "lower_mark_eV": null, "upper_mark_eV": -0.9}, "Ag 4d": {"electrons_per_atom": 9.9, "centre_eV": -2.75, "lower_mark_eV": -4.0, "upper_mark_eV": -0.9}, "I 5p": {"electrons_per_atom": 5.3, "centre_eV": -2.01, "lower_mark_eV": -4.1, "upper_mark_eV": -0.3}, "Cl 3p": {"electrons_per_atom": 5.5, "centre_eV": -2.13, "lower_mark_eV": -4.1, "upper_mark_eV": -0.5}}, "shares_within_0.3_eV_of_the_valence_band_top_percent": {"I 5p": 39, "Cl 3p": 28, "Ag 4d": 26, "Tl 6s": 6, "Tl 6p": 1, "the rest": 1}, "shares_within_0.3_eV_of_the_conduction_band_bottom_percent": {"I 5p": 17, "Tl 6p": 16, "Cl 3p": 9, "Tl 6s": 2, "Ag 4d": 2, "the rest": 53}, "shares_of_the_highest_filled_state_percent": {"I 5p": 45, "Cl 3p": 23, "Ag 4d": 21, "Tl 6s": 11, "the rest": 1}, "shares_of_the_lowest_empty_state_percent": {"Tl 6p": 21, "I 5p": 14, "Cl 3p": 10, "Ag 4d": 2, "Tl 6s": 1, "the rest": 52}}, "structure": {"cell": {"a": 7.341, "b": 5.67, "c": 8.43, "beta": 107.63}, "sites": [["Tl", "2e", 0.1686, 0.25, 0.3584], ["Ag", "4f", 0.401, 0.5006, 0.8253], ["I", "2e", 0.7554, 0.25, 0.9379], ["Cl", "2e", 0.093, 0.25, 0.688], ["Cl", "2e", 0.6135, 0.25, 0.4358]], "relaxed_in": "r²SCAN+rVV10", "starting_structure": "a calculated one from the Open Quantum Materials Database"}, "ground_state": {"method": "r²SCAN+rVV10", "program": "our DFT code", "energy_above_hull_meV_per_atom": 26, "magnetic_order": "none"}, "notes_on_the_results": {"notes": ["Part of Tl 6p lies far down, among the s bands, which pull its lower mark down to −14.5 eV, and can pull its centre too, which comes out at −4.55 eV, so neither is given as a value.", "Energies are from the valence-band top, and states are counted down to −12 eV, or −17 for Tl 6s, Tl 6p, I 5p and Cl 3p. A shell may have gaps between its marks, so its centre is a mean and needn't be a level. Weight in a distant band can pull a mark far out, and the centre too.", "The rest of the states lies in shells that aren't named, such as most elements' outer s, or in no orbital, as between the atoms. At the conduction-band bottom it is so large that the named shells are a poor description. Most metals' empty p shells aren't projected on, so their neighbours' counts and shares take in part of that weight."]}, "run_times": {"this_property": ["Our DFT code, r²SCAN+rVV10 single point with density of states (12 atoms, 60 k-points, 560-point k-mesh for the density of states): 50 s on 16 vCPUs (Intel Xeon)."]}}